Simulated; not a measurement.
{"formula": "Fe2Al", "space_group": "I4_1/amd", "property": "optical response and colour of a metal", "method": {"name": "r²SCAN", "program": "dft", "known_error": "In our tests on 21 metals, its reflectance near 633 nm missed the measured one by 4 percentage points in the median, but by 19 to 28 in copper, TiN and AuAl₂, and in an earlier test by 38 in VN."}, "notes": ["The spectrum is that of independent particles, without local fields or spin–orbit coupling. The free electrons' damping isn't calculated, but taken as 0.1 eV. The transitions between bands are smeared by 0.1 eV, and their lifetimes, which would smooth peaks and dips, are left out.", "A reflectance is a flat surface's at normal incidence, and the colour is that of its mirror reflection in daylight. They and ε are means over polarisations. The film is free-standing and has that mean ε, and the sunlight is AM1.5G. The sphere is far smaller than the wavelength, and a value for a range is a mean over photon energy.", "These are the figures of the magnetic order that is given, and can change much with that order. The plasma energy and colour can be far off if the moments are false.", "The lowest plasmon is taken as the first energy at which ε₁ rises through zero with an ε₂ under 2, or under 5 if that zero is sharp. The strongest peak of energy loss can lie far higher. Over 8 eV ε₁ often grazes zero, so the plasmon can be many eV wide, and another zero could have counted. Its energy hasn't been tested against measurement.", "The remaining notes are on the crystal's structure and ground state.", "r²SCAN puts the magnetic metals Cr, Fe and Co too low in energy beside many of their compounds, so one that has been made can seem unstable, most of all where that element is among its competing phases.", "r²SCAN can give a metal moments that are too large, or that the real one lacks, and can choose the wrong order."], "structure": {"origin_choice": 2, "cell": {"a": 3.633, "c": 22.664}, "sites": [["Fe", "8e", 0, 0.25, 0.1253], ["Fe", "8e", 0, 0.25, 0.2915], ["Al", "8e", 0, 0.25, 0.7941]], "relaxed_in": "r²SCAN", "starting_structure": "a calculated one from the Alexandria database"}, "values": {"unscreened_plasma_energy_of_free_electrons_eV": 4.55, "least_unscreened_plasma_energy_over_polarisations_eV": 3.61, "polarisation_of_plasmon_and_onset": "across c", "lowest_plasmon_eV": 18.56, "interband_onset_eV": null, "reflectance_percent": {"450 nm": 50, "550 nm": 54, "633 nm": 60, "650 nm": 61}, "permittivity_at_633_nm": {"ε1": -6.3, "ε2": 17}, "interband_ε2": {"0.5 eV": 86, "0.75 eV": 53, "1 eV": 35, "1.25 eV": 29, "1.5 eV": 24, "2 eV": 16, "3 eV": 12, "5 eV": 7.1}, "plasmonic_quality_−ε1/ε2_at_633_nm": 0.37, "colour_CIELAB": {"L*": 79, "a*": 3, "b*": 5, "C*": 5}, "sunlight_absorbed_by_an_opaque_piece_percent": 37, "daylight_through_a_10_nm_film_percent": 28, "width_of_hyperbolic_range_eV": 0.0, "absorption_of_a_small_sphere_in_water_um2_per_um3": {"400 to 700 nm": 18, "700 to 1350 nm": 5.0}, "mean_interband_ε2_from_800_to_2500_nm": 42}, "ground_state": {"method": "r²SCAN", "program": "dft", "energy_above_hull_meV_per_atom": 48, "magnetic_order": "ferromagnetic"}, "notes_on_the_results": {"notes": ["The free electrons' plasma energy is 4.55 eV (5.0 across c and 3.6 along c). The plasmon is given for light polarised across c, where the crystal conducts best. That polarisation's ε₁ first rises through zero at 5.79 eV, but with an ε₂ of 6.6 that is too damped to count as a plasmon. The lowest zero that is sharp, or has little loss, is the plasmon at 18.56 eV.", "For light polarised across c, the ε₂ of the transitions between bands is already over 1 at 0.3 eV, the lowest energy that is looked at, so no onset is given. A clear window, in which it stays under 1 just above the plasmon, is looked for only where the plasmon lies under 5 eV.", "At 633 nm, depending on the polarisation, it reflects 58% across c and 63% along c, a contrast of 6 points by the unrounded values.", "The absorption of a small sphere of it in water has no strong, clear peak between 0.5 and 5 eV, but rises to 61 μm² per μm³ by 5 eV. The sphere's plasmon needs ε₁ near −3.5 and a small ε₂.", "From 4.64 eV to 5.79 eV, ε₁ is negative for one polarisation and positive for another, and that is the widest of several such stretches. But to count as hyperbolic it has to be larger in size than ε₂ in both, and no such range is 0.05 eV wide. Within that stretch it comes nearest at 4.77 eV, where ε is −0.93 + 7.2i across c and 0.90 + 6.9i along c.", "The remaining notes are on the crystal's structure and ground state.", "The crystal lies 48 meV per atom above another structure of this formula, one from Alexandria in space group P-3m1."]}, "run_times": {"this_property": ["r²SCAN single point with independent-particle optics (12 atoms, 675 k-points, 172 bands, k·p interpolation between the k-points, spin-polarised): 86 s on 16 vCPUs (AMD EPYC)."]}}